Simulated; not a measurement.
{"formula": "Y2FeSn2", "space_group": "C2/m", "property": "band gap", "method": {"name": "HSE06, without phonons or spin–orbit coupling", "program": "dft", "known_error": "In our tests HSE06 closed several narrow gaps, of up to 0.3 eV, and an optical one of 0.75 eV. A zero can also be false where the real crystal has a lower symmetry."}, "notes": ["The remaining notes are on the crystal's structure and ground state.", "r²SCAN puts the magnetic metals Cr, Fe and Co too low in energy beside many of their compounds, so one that has been made can seem unstable, most of all where that element is among its competing phases.", "r²SCAN can give a metal moments that are too large, or that the real one lacks, and can choose the wrong order."], "caution": "The crystal's structure or ground state is in some doubt; see the notes after the results.", "values": {"band_gap_eV": 0.0}, "structure": {"cell": {"a": 11.165, "b": 4.488, "c": 10.927, "beta": 117.89}, "sites": [["Y", "4i", -0.0077, 0, 0.1659], ["Y", "4i", 0.184, 0, 0.6073], ["Fe", "4i", 0.2847, 0, 0.1437], ["Sn", "4i", 0.3453, 0, 0.9297], ["Sn", "4i", 0.4773, 0, 0.624]], "relaxed_in": "r²SCAN", "starting_structure": "a guess, made by putting other elements into a known structure and scaling its cell"}, "ground_state": {"method": "r²SCAN", "program": "dft", "energy_above_hull_meV_per_atom": 117, "band_gap_eV": 0.0, "band_gap_with_spin_orbit_eV": 0.0, "magnetic_order": "antiferromagnetic"}, "notes_on_the_results": {"notes": ["The remaining notes are on the crystal's structure and ground state.", "In its magnetic order, a distortion shifts atoms by up to 0.02 Å, which is averaged out in the structure that is given."]}, "run_times": {"this_property": ["HSE06 single point with band energies (40 atoms, 6 k-points, bands at 11 k-points, spin-polarised): 3.4 min on 32 vCPUs (AMD EPYC).", "HSE06 single point (40 atoms, 6 k-points, spin-polarised): 76 s on 32 vCPUs (AMD EPYC).", "Together these used 2.5 vCPU-hours."]}}